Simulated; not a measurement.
{"formula": "Ti8InSb2", "space_group": "C2/m", "property": "plasma frequency and Fermi velocity", "method": {"name": "r²SCAN", "program": "The DFT code and BoltzTraP2 26.3.1", "known_error": "In our tests on 28 metals, its plasma frequencies missed the measured ones by 13% in the median and were mostly too high, most of all in the magnets Fe and FeSn, at 1.7 and 2.6 times the measured."}, "notes": ["BoltzTraP2 interpolated the bands from 6038 irreducible k-points. The sums over the Fermi surface are at 300 K, without spin–orbit coupling, averaged over magnetic domains. The plasma frequency is Drude's, unscreened. All electrons are taken to have one mean free path λ, which isn't calculated. Correlations that make electrons heavier are left out.", "These are the figures of the magnetic order that is given, and can change much with that order.", "The remaining notes are on the crystal's structure and ground state.", "r²SCAN can give a metal moments that are too large, or that the real one lacks, and can choose the wrong order."], "caution": "The crystal's structure or ground state is in some doubt; see the notes after the results.", "structure": {"cell": {"a": 15.994, "b": 3.843, "c": 7.138, "beta": 110.97}, "sites": [["Ti", "4i", 0.0804, 0, 0.4523], ["Ti", "4i", 0.1762, 0, 0.9245], ["Ti", "4i", 0.3532, 0, 0.7825], ["Ti", "4i", 0.4572, 0, 0.2587], ["In", "2a", 0, 0, 0], ["Sb", "4i", 0.2924, 0, 0.3342]], "relaxed_in": "r²SCAN", "starting_structure": "a calculated one from the Alexandria database"}, "values": {"plasma_frequency_eV": 1.25, "rms_fermi_velocity_1e5_m_per_s": 1.45, "resistivity_times_mean_free_path_1e-16_ohm_m2": 49.8, "lowest_plasma_frequency_eV": 1.05, "highest_plasma_frequency_eV": 1.46, "resistivity_times_mean_free_path_along_best_axis_1e-16_ohm_m2": 38.8, "resistivity_times_mean_free_path_along_worst_axis_1e-16_ohm_m2": 63.5}, "ground_state": {"method": "r²SCAN", "program": "dft", "energy_above_hull_meV_per_atom": 54, "magnetic_order": "antiferromagnetic"}, "notes_on_the_results": {"notes": ["The plasma frequency is 1.46 eV at 3° from c, 1.20 along b and 1.05 at 3° from the normal to the bc plane, with a root mean square of 1.25. On their own k-mesh, these sums have 0.53 states per eV and atom at the Fermi level.", "The resistivity times λ is 38.8 × 10⁻¹⁶ Ω m² at 2° from c, 53.3 along b and 63.5 at 2° from the normal to the bc plane, with a harmonic mean of 49.8.", "The remaining notes are on the crystal's structure and ground state.", "In its magnetic order, a distortion shifts atoms by up to 0.01 Å, which is averaged out in the structure that is given."]}, "run_times": {"this_property": ["r²SCAN single point with band energies, 26 runs (22 atoms, 240 k-points, spin-polarised): from 1.9 min to 9.7 min (both of those: bands at 465 k-points) on 16 vCPUs, summing to 89 min.", "BoltzTraP2, band interpolation and Boltzmann transport, 4 runs (22 atoms, 26 bands): from 6 s (106 irreducible k-points) to 27 s (2,041 irreducible k-points) on 4 vCPUs (AMD EPYC), summing to 48 s.", "BoltzTraP2, band interpolation and Boltzmann transport (22 atoms, 26 bands, 6,038 irreducible k-points): 1.7 min on 32 vCPUs (AMD EPYC).", "Together these used 25 vCPU-hours."]}}